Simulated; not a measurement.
{"subject": "Diffusion of one Mn adatom on diamond(111), with one H on each top C atom", "series": ["Adatoms on diamond(111), with one H on each top C atom, in which the adatom changes"], "substrate": "The cell has C₉₆H₃₂ and one adatom, in 10.06 × 10.06 Å at 120°, and is 22.3 Å high. The slab was cut from the bulk crystal, with 3 bilayers and an H-capped back. The lowest bilayer and its H are held. Its lattice constants are r²SCAN+rVV10's. The clean slab was relaxed in each semilocal method, also from one random shake, which found nothing lower by over 0.02 eV.", "method": {"r²SCAN+rVV10": "Plane-wave PAW in the DFT code, with a cutoff of 510 eV (the middle of a smooth one), 2 × 2 k-points centred on Γ, Gaussian smearing of 0.01 eV extrapolated to zero, and a dipole correction. Spin is collinear, with a free moment. Each site and saddle is converged to 0.03 eV/Å on DFT's own forces, and each saddle's DFT curvature along its path is negative or nearly zero, unless a doubt says otherwise. Forces had an SCF tolerance of 1e-6 eV an atom, which is looser than the default. Each energy had the default, and the program's search for lower electronic states.", "rev-vdW-DF2": "Converged in the same way in the same cell, with a cutoff of 510 eV. r²SCAN+rVV10's points didn't give its barriers, so it had a search of its own, from those paths.", "PBEsol": "Converged in the same way in the same cell, with a cutoff of 510 eV. r²SCAN+rVV10's points didn't give its barriers, so it had a search of its own, from those paths.", "HSE06+D3(BJ)": "Single points on r²SCAN+rVV10's structures, at 510 eV, with the search for lower electronic states. D3 has its published weights, under which its coefficients can jump along a path, so the barriers are HSE06's without it. Only each route's highest saddle was repeated.", "search": "The learned potential PET-OMat-S v1.0.0, corrected to this case's 115 r²SCAN+rVV10 points, proposed the structures. From 6 unlike places it found 3 sites and traced 3 paths between sites. Exchange with the surface's atoms isn't covered. Every energy here is DFT's, but which sites a saddle joins, and the stability of each point in other directions, rest on that corrected potential. Two uncorrected potentials also relaxed starts on and between the surface's caps. DFT tried 4 proposals of theirs, which gave no site under the lowest until then. Routes that stop at a minimum beneath the surface weren't sought.", "left_out": "The energies have no zero-point or thermal part, and no spin–orbit coupling. The cell is neutral, and the surface has no defects but those named."}, "known_errors": ["Against 87 measured barriers on flat faces, mostly of metals, r²SCAN+rVV10's median error is 26% (0.08 eV), more often too high than too low, which misses our mark of 20%. Between cases that share an adatom or a substrate and differ by over 0.1 eV, it has the right order in 169 of 186 pairs, with a mean error of 47% of the mean difference. The measurements have errors too, and those of different laboratories sometimes differ severalfold. Only 9 of them aren't on metals (Ge(001), Si(001), TiO2(110), graphene), and there the median error is 31% (0.09 eV), or 26% in PBEsol.", "Against 26 measured adsorption energies of metal atoms, nearly all on metals, r²SCAN+rVV10's median error is 26% (0.53 eV; always guessing the measured median gives 15%), and it binds too strongly in 21. That misses our mark of 10%.", "A harder search from other starts, begun on another potential, was made for 19 random cases of this sort (4 slower ones, on the less symmetric faces above all, had not ended, and may do worse). It changed 1 of 18 barriers by over 0.03 eV (+0.12 eV), and 3 more had a value in only one of the searches. Rearranged structures are only met by chance, and it met one over 0.1 eV below the usual search's lowest in 4 of those cases. In one its lowest site was 0.1 eV (3%) lower.", "Thicker or wider slabs of this sort weren't tried with an adatom."], "meanings": "An adsorption energy is from the clean slab and the free atom, and is negative where the atom binds. A barrier for hopping is the highest saddle on the lowest route that was found from the adatom's lowest site to a copy of it, less that site's energy. A structure counts as rearranged, and not as a site, if an atom of the slab has left its place, or if the adatom lies over 2 Å below where it would touch the slab from above (by covalent radii). Hydrogen isn't counted in that height, and at a site the hydrogens may have turned, and one may have left its atom, by up to 4.2 Å.", "doubts": ["Some of these results are doubtful; see the notes after them."], "energies_eV": {"barrier for hopping, in the easiest direction": {"r²SCAN+rVV10": 0.003, "rev-vdW-DF2": 0.0, "HSE06": 0.013}, "adsorption energy at the search's lowest site": {"r²SCAN+rVV10": -0.177, "rev-vdW-DF2": -0.158, "PBEsol": -0.104, "HSE06+D3(BJ)": -0.308}, "adsorption energy in a structure with a surface bond to H opened": {"r²SCAN+rVV10": -0.237, "rev-vdW-DF2": -0.059, "PBEsol": -0.283}}, "not_found": ["PBEsol has no barrier for hopping in the easiest direction, as it didn't converge on a saddle at the top of the path."], "agreement_between_methods": ["The barrier for hopping spans 0.013 eV among these 3 methods.", "The adsorption energy spans 0.204 eV among these 4 methods, or 109% of their mean size.", "The adsorption energy in a structure with a surface bond to H opened spans 0.224 eV among these 3 methods, or 116% of their mean size.", "They agree on the sign of each energy that more than one of them gives."], "rates_per_second": {"about": "At 25, 100, 250 and 400 °C, for crossing one copy of that saddle from the site that its barrier counts from, by transition-state theory with no tunnelling or recrossing. The prefactors haven't been checked against measurements, and an error of 0.1 eV in a barrier changes a rate 49-fold at 25 °C and 5.6-fold at 400 °C.", "hopping, in the easiest direction": {"prefactor": "6.2e12, 7.8e12, 1.1e13, 1.4e13 (assumed to be kT/h, so these rates may be tenfold off or more)", "note": "The barrier is under 3 kT from 25 °C in r²SCAN+rVV10, rev-vdW-DF2 and HSE06. The motion is then no longer by separate hops, and the rate is only a scale.", "r²SCAN+rVV10": "5.5e12, 7.1e12, 1.0e13, 1.3e13", "rev-vdW-DF2": "6.2e12, 7.8e12, 1.1e13, 1.4e13", "HSE06": "3.7e12, 5.2e12, 8.2e12, 1.1e13", "fastest_over_slowest": "1.7, 1.5, 1.3, 1.3"}}, "routes_in_r²SCAN+rVV10": {"barrier for hopping, in the easiest direction": "Routes of this height span the whole plane. On the corrected potential one of them has 3 moves, of 0.9, 0.6 and 0.9 Å, and advances by (-1.3, 2.2) Å."}, "sites_and_saddles_in_r²SCAN+rVV10": {"lowest site": {"nearest_neighbours_A": "2 H at 3.16, 1 H at 3.20, 1 H at 4.01, 1 H at 4.06, 1 H at 4.07", "height_over_the_clean_slab's_outermost_atom_A": 2.82, "most_displaced_atom_of_the_slab": "C, by 0.00 Å", "adatom's_Bader_charge_e": 0.04, "adatom's_Hirshfeld_moment_muB": 5.02, "cell's_moment_muB": 5.0, "highest_filled_and_lowest_empty_level_at_the_sampled_k_points_from_the_vacuum_eV": {"r²SCAN+rVV10": [-3.99, -2.74], "HSE06+D3(BJ)": [-4.41, -1.53]}, "atoms_around_the_adatom_A": "Mn 0.00 0.00 0.00; H 1.21 -0.75 -2.82; H -0.04 1.43 -2.82; H -1.30 -0.75 -2.82; H 2.47 1.43 -2.82; H -0.04 -2.93 -2.82; H -2.56 1.43 -2.82; C 1.21 -0.75 -3.93; C -0.04 1.43 -3.93"}, "saddle of the hop": {"energy_over_the_lowest_site_eV": 0.003, "nearest_neighbours_A": "1 H at 2.89, 1 H at 3.23, 1 H at 3.26, 1 H at 3.79, 1 H at 3.85, 1 C at 3.95", "height_over_the_clean_slab's_outermost_atom_A": 2.72, "most_displaced_atom_of_the_slab": "H, by 0.01 Å", "adatom's_Bader_charge_e": 0.04, "adatom's_Hirshfeld_moment_muB": 5.02, "cell's_moment_muB": 5.0, "highest_filled_and_lowest_empty_level_at_the_sampled_k_points_from_the_vacuum_eV": {"r²SCAN+rVV10": [-4.03, -2.74], "HSE06+D3(BJ)": [-4.45, -1.53]}, "adatom's_rough_share_of_the_motion_along_the_path": 0.98, "atoms_around_the_adatom_A": "Mn 0.00 0.00 0.00; H -0.80 0.51 -2.73; H 0.46 -1.67 -2.72; H 1.71 0.51 -2.72; H -2.05 -1.66 -2.72; H 0.46 2.68 -2.72; C -0.80 0.51 -3.83"}, "structure with a surface bond to H opened": {"found": "Apart from the search, by a relaxation that began with the atom inside such a bond. Here one C–H bond has gone from 1.10 to 3.78 Å, with that H 1.68 Å from the adatom. Any other method relaxed this structure.", "nearest_neighbours_A": "1 H at 1.68, 1 C at 2.11", "height_over_the_clean_slab's_outermost_atom_A": 1.04, "most_displaced_atom_of_the_slab": "H, by 2.72 Å, with its neighbours 1 Mn at 1.68 Å", "adatom's_Hirshfeld_moment_muB": 4.83, "atoms_around_the_adatom_A": "Mn 0.00 0.00 0.00; H 0.23 0.12 1.66; C -0.04 -0.03 -2.11; H 1.22 2.16 -1.04; H 2.48 -0.03 -1.04; H -1.31 2.16 -1.04; H 1.22 -2.22 -1.04; H -2.57 -0.03 -1.04; H -1.30 -2.22 -1.04; C 1.21 0.69 -2.63; C -1.29 0.69 -2.63; C -0.04 -1.47 -2.62; C 1.22 2.15 -2.15; C 2.47 -0.03 -2.15; C -1.30 2.15 -2.15; C 1.21 -2.21 -2.15; C -2.56 -0.03 -2.15; C -1.30 -2.21 -2.15; C -0.04 2.87 -2.63; C 2.47 -1.48 -2.63; C -2.56 -1.48 -2.63"}}, "in_the_other_searches": {"rev-vdW-DF2": {"lowest site": {"nearest_neighbours_A": "2 H at 3.12, 1 H at 3.19, 1 H at 3.96, 2 H at 4.06", "size_of_the_adatom's_moment_muB": 5.0}, "saddle of the easiest hop": {"nearest_neighbours_A": "1 H at 3.08, 1 H at 3.09, 1 H at 3.52, 1 H at 3.59", "size_of_the_adatom's_moment_muB": 5.0}}, "PBEsol": {"lowest site": {"nearest_neighbours_A": "2 H at 2.86, 1 H at 3.07, 1 H at 3.64, 2 C at 3.88, 2 H at 3.97", "size_of_the_adatom's_moment_muB": 4.98}}}, "clean_surface": {"band_edges_on_a_Γ_centred_3x3_mesh_from_the_vacuum_eV": {"r²SCAN+rVV10": [-3.81, -0.71], "HSE06+D3(BJ)": [-4.24, -0.72]}, "the_same_at_the_k_points_of_the_adatom's_runs,_which_can_miss_the_edges": {"r²SCAN+rVV10": [-3.81, -0.7], "HSE06+D3(BJ)": [-4.24, -0.72]}}, "free_atom": {"moment_muB": {"r²SCAN+rVV10": 5.0, "rev-vdW-DF2": 5.0, "PBEsol": 5.0, "HSE06+D3(BJ)": 5.0}}, "notes_on_the_results": {"doubts": ["The search's lowest site opens no bond of the surface's caps. A separate start, with the atom inside one of the surface's bonds to H, ended with one C–H bond open, 0.06 eV lower in r²SCAN+rVV10. So any barriers are those of a metastable adatom (though in rev-vdW-DF2 the search's site stays the lower), and the barrier to that reaction wasn't calculated.", "The search in r²SCAN+rVV10 ended with a site or path that DFT hadn't converged and that might change a barrier."]}, "run_times": ["r²SCAN+rVV10 relaxation of a clean slab (128 atoms): 45 s on 16 vCPUs (AMD EPYC).", "search for sites and paths on the learned potential PET-OMat-S v1.0.0 (129 atoms): 122 s on 16 vCPUs (AMD EPYC).", "r²SCAN+rVV10 single points that steer the search in the DFT code, 12 runs (129 atoms): 71 to 215 s each on 16 vCPUs (AMD EPYC 9755, Intel Xeon).", "search for sites and paths on the learned potential PET-OMat-S v1.0.0, corrected to the DFT points so far, 35 runs (129 atoms): 238 to 1,167 s each on 16 vCPUs (AMD EPYC, Intel Xeon).", "r²SCAN+rVV10 points that settle a minimum, and its search for lower states, in the DFT code, 6 runs (129 atoms): 200 to 1,054 s each on 16 vCPUs (AMD EPYC, Intel Xeon).", "r²SCAN+rVV10 points that settle a saddle, and its search for lower states, in the DFT code, 10 runs (129 atoms): 222 to 1,795 s each on 16 vCPUs (AMD EPYC, Intel Xeon).", "search for sites between the caps, on the learned potential PET-OMat-S v1.0.0 (129 atoms): 100 s on 16 vCPUs (AMD EPYC).", "search for sites between the caps, on the learned potential PET-MAD-S v1.6.0 (129 atoms): 41 s on 16 vCPUs (Intel Xeon).", "r²SCAN+rVV10 single point of a clean slab, with the search for lower states, in the DFT code (128 atoms): 45 s on 16 vCPUs (AMD EPYC).", "r²SCAN+rVV10 states of a free atom in the DFT code (1 atoms): 39 s on 8 vCPUs (AMD EPYC).", "r²SCAN+rVV10 single point of a clean slab, for its band edges, in the DFT code (128 atoms): 9 s on one H200.", "r²SCAN+rVV10 points that settle a minimum, and its search for lower states, in the DFT code, 3 runs (129 atoms): 39 to 97 s each on one H100.", "rev-vdW-DF2 relaxation of a clean slab, 2 runs (128 atoms): 20 to 63 s each on 16 vCPUs (AMD EPYC).", "rev-vdW-DF2 points that settle a minimum, and its search for lower states, in the DFT code, 2 runs (129 atoms): 41 to 43 s each on one H100.", "PBEsol relaxation of a clean slab, 2 runs (128 atoms): 10 to 36 s each on 16 vCPUs (AMD EPYC).", "PBEsol points that settle a minimum, and its search for lower states, in the DFT code (129 atoms): 37 s on one H100.", "r²SCAN+rVV10 single points for the adatom's vibrations in the DFT code, 2 runs (129 atoms): 201 to 276 s each on 16 vCPUs (AMD EPYC 9755).", "rev-vdW-DF2 single point of a clean slab, with the search for lower states, in the DFT code (128 atoms): 54 s on 16 vCPUs (AMD EPYC).", "rev-vdW-DF2 states of a free atom in the DFT code (1 atoms): 78 s on 8 vCPUs (Intel Xeon).", "rev-vdW-DF2 points that settle a minimum, and its search for lower states, in the DFT code, 8 runs (129 atoms): 160 to 562 s each on 16 vCPUs (AMD EPYC, Intel Xeon).", "rev-vdW-DF2 points that settle a saddle, and its search for lower states, in the DFT code, 8 runs (129 atoms): 210 to 2,268 s each on 16 vCPUs (Intel Xeon).", "rev-vdW-DF2 single points that steer the search in the DFT code (129 atoms): 154 s on 16 vCPUs (Intel Xeon).", "rev-vdW-DF2 points that settle a saddle, and its search for lower states, in the DFT code, 5 runs (129 atoms): 35 to 139 s each on one H100.", "PBEsol single point of a clean slab, with the search for lower states, in the DFT code (128 atoms): 37 s on 16 vCPUs (AMD EPYC).", "PBEsol states of a free atom in the DFT code (1 atoms): 24 s on 8 vCPUs (Intel Xeon).", "PBEsol points that settle a minimum, and its search for lower states, in the DFT code, 8 runs (129 atoms): 150 to 418 s each on 16 vCPUs (AMD EPYC, Intel Xeon).", "PBEsol points that settle a saddle, and its search for lower states, in the DFT code, 15 runs (129 atoms): 114 to 1,567 s each on 16 vCPUs (AMD EPYC, Intel Xeon).", "PBEsol single points that steer the search in the DFT code, 2 runs (129 atoms): 59 to 101 s each on 16 vCPUs (Intel Xeon).", "HSE06+D3(BJ) single point of a clean slab, with the search for lower states, in the DFT code (128 atoms): 29 s on one H200.", "HSE06+D3(BJ) states of a free atom in the DFT code (1 atoms): 58 s on 8 vCPUs (Intel Xeon).", "HSE06+D3(BJ) single point of a clean slab, for its band edges, in the DFT code (128 atoms): 12 s on one H200.", "HSE06+D3(BJ) single points, with the search for lower states, in the DFT code (129 atoms): 1,554 s on 32 vCPUs (Intel Xeon)."]}